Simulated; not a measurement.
{"material": "Pnma LaScO₃(100) on Fm-3m Pd(110)", "what": "A dielectric film's permittivity, and the inverse capacitance of its ideal interface, calculated in r²SCAN+rVV10", "check_against_measurements": "The interface capacitance from this method failed its check against measurements, so it is only an ideal, abrupt interface's and shouldn't be taken for a real device's. On six measured capacitors it did worse than guessing, being about 60 m²/F too low for two of amorphous Al₂O₃, for which sapphire stood in, and from 7 too low to 9 too high for the others. The permittivities were far better than guessing, but also missed the bars that were set beforehand: the static one through a few crystals with soft modes, and the electronic one narrowly.", "cell": {"method": "Both lattices are from r²SCAN+rVV10 in VASP, and the electrode is strained to fit the film. This is the pair's smallest fit, whose faces needn't be those that would grow. The learned potential PET-MAD, with D3's dispersion, relaxed 32 placings and chose the endings and how the two lie. r²SCAN+rVV10 in our DFT code then relaxed the stack to 0.01 eV/Å, within any symmetry that it nearly had, and with the electrode's last 3 Å held where that potential left it. The DFT runs have no spin. It wasn't searched for unstable modes, and nothing tests whether the two would react.", "film": {"bulk_lattice_lengths_A": [5.786, 8.083, 5.672], "atoms": 90, "thickness_between_outer_atoms_A": 24.8, "plane_at_the_interface_before_relaxing": "2 O"}, "electrode": {"bulk_lattice_lengths_A": [3.897, 3.897, 3.897], "atoms": 28, "thickness_between_outer_atoms_A": 7.9, "plane_at_the_interface_before_relaxing": "4 Pd", "strain_in_the_plane": "+3.7% and +2.9%"}, "shortest_distance_across": "2.01 Å, from the electrode's Pd to the film's O"}, "definitions": "The permittivity is along the film's normal. For a film of thickness t, 1/C per area is t/(ε ε₀) plus this one interface's inverse capacitance, and a capacitor's other interface adds its own. t counts from where the film would begin if all its atoms had the density of its middle, and each Å by which that plane is moved into the film adds 11.29/ε m²/F. A negative value only means that the film acts thinner than t. The added oxide thickness is the same quantity in Å of SiO₂. The electrode's imperfect screening is included. A small part of that, the Fermi level's rise within its bands, was worked out from its levels outside the program. Here t counts from 1.27 Å above the electrode's highest atom. Our DFT code's own output counts t from the input's dielectric_boundary, midway between the two sides, and lacks that small part, so it prints another value.", "with_relaxed_ions": {"method": "r²SCAN+rVV10, on 5×3 k-points with 0.15 eV of Gaussian smearing. A charged sheet over the film draws in 3×10¹² electrons per cm², and the values come from a straight line through the potential's change in the film. The ions relax in its field, at 0 K, with the film free along its normal and in shear but clamped in its plane. Constant forces cancel those that the first relaxation left.", "program": "Our DFT code (PAW, 500 eV)", "known_error": "The permittivity was a median of 4% from measurements at room temperature, on 39 crystals, but four of the five measured above 30 came out 18 to 110% too high. The inverse capacitance failed its check, and in trials on about 40 stacks a thicker film, a tighter relaxation or an electrode's finer k-mesh moved it by up to 0.8 m²/F, but for one that then fell into another structure.", "warnings": ["Some of these results are doubtful; see the notes after them."], "errors_from_the_lines_bend_and_any_leak_alone": {"permittivity": 0.4, "inverse_capacitance_m2_per_F": 0.08}, "static_permittivity": 27.7, "inverse_interface_capacitance_m2_per_F": 0.6, "added_oxide_thickness_A": 0.2, "notes_on_the_results": {"warnings": ["The gate stack's results may be inaccurate because the permittivity varies by 1.4% near the middle of the film. Use a thicker film of one material."]}}, "with_frozen_ions": {"method": "r²SCAN+rVV10, on 5×3 k-points with 0.15 eV of Gaussian smearing. A charged sheet over the film draws in 3×10¹² electrons per cm², and the values come from a straight line through the potential's change in the film. The ions are frozen.", "program": "Our DFT code (PAW, 500 eV)", "known_error": "The permittivity was 5% too high on average, against 36 measured crystals. This inverse capacitance wasn't compared with measurements. A k-mesh twice as fine moved it by up to 0.3 m²/F on ten electrodes. VASP repeated it within 0.5 on five of the six stacks that had a value in both codes.", "errors_from_the_lines_bend_and_any_leak_alone": {"permittivity": 0.003, "inverse_capacitance_m2_per_F": 0.02}, "electronic_permittivity": 4.65, "inverse_interface_capacitance_m2_per_F": 0.6, "added_oxide_thickness_A": 0.2}, "bulk_crystal": {"method": "The dielectric response of the film's bulk crystal in r²SCAN+rVV10, along the film's normal, at 0 K and in a fixed cell", "program": "our DFT code", "known_error": "Against measurements, the electronic value was 5% too high on average (41 crystals). The static one was a median of 5% off (43), but up to 60% too high where a mode is soft, and over three times too high in rutile.", "pressure_at_this_lattice_GPa": -0.8, "static_permittivity": 28.2, "electronic_permittivity": 4.65}, "structure": {"about": "As relaxed above. The first 90 atoms are the film's.", "cell_in_the_plane_A": [[5.672, 0.0], [0.0, 8.083]], "symbols": "O O La O Sc Sc O La O O O O La O Sc Sc O La O O O O La O Sc Sc O La O O O O La O Sc Sc O La O O O O La O Sc Sc O La O O O O La O Sc Sc O La O O O O La O Sc Sc O La O O O O La O Sc Sc O La O O O O La O Sc Sc O La O O Pd Pd Pd Pd Pd Pd Pd Pd Pd Pd Pd Pd Pd Pd Pd Pd Pd Pd Pd Pd Pd Pd Pd Pd Pd Pd Pd Pd", "positions_A": "3.73 3.92 40.56; 3.73 0.12 40.56; 2.95 6.06 39.84; 0.50 2.02 39.93; 5.51 0.09 39.64; 5.51 3.94 39.64; 5.30 6.06 39.57; 2.81 2.02 39.53; 1.63 4.42 38.54; 1.63 7.70 38.54; 4.56 3.64 37.92; 4.56 0.40 37.92; 0.10 6.06 37.10; 2.29 2.02 36.99; 2.82 0.01 36.83; 2.82 4.03 36.83; 3.37 6.06 36.75; 5.63 2.02 36.52; 1.17 4.46 35.62; 1.17 7.66 35.62; 3.99 3.64 35.10; 3.99 0.40 35.10; 2.77 6.06 34.20; 0.55 2.02 34.10; 0.00 -0.01 33.92; 0.00 4.05 33.92; 5.11 6.06 33.74; 2.90 2.02 33.68; 1.68 4.47 32.75; 1.68 7.65 32.75; 4.52 3.62 32.22; 4.52 0.42 32.22; 0.06 6.06 31.28; 2.29 2.02 31.23; 2.84 -0.01 31.04; 2.84 4.04 31.04; 3.39 6.06 30.85; 5.62 2.02 30.79; 1.16 4.45 29.86; 1.16 7.67 29.86; 4.00 3.62 29.34; 4.00 0.42 29.34; 2.78 6.06 28.40; 0.55 2.02 28.33; 0.00 0.00 28.16; 0.00 4.04 28.16; 5.12 6.06 27.98; 2.90 2.02 27.91; 1.68 4.46 26.98; 1.68 7.66 26.98; 4.51 3.62 26.45; 4.51 0.42 26.45; 0.06 6.06 25.52; 2.29 2.02 25.45; 2.84 0.00 25.27; 2.84 4.04 25.27; 3.39 6.06 25.09; 5.61 2.02 25.03; 1.16 4.46 24.09; 1.16 7.66 24.09; 4.00 3.62 23.57; 4.00 0.42 23.57; 2.78 6.06 22.63; 0.55 2.02 22.56; 0.00 0.00 22.39; 0.00 4.04 22.39; 5.13 6.06 22.21; 2.89 2.02 22.14; 1.69 4.45 21.22; 1.69 7.67 21.22; 4.51 3.63 20.68; 4.51 0.40 20.68; 0.04 6.06 19.77; 2.30 2.02 19.67; 2.84 0.01 19.49; 2.84 4.03 19.49; 3.36 6.06 19.32; 5.61 2.02 19.24; 1.10 4.41 18.39; 1.10 7.71 18.39; 3.99 3.63 17.74; 3.99 0.41 17.74; 2.88 6.06 16.87; 0.46 2.02 16.82; 0.07 8.03 16.68; 0.07 4.09 16.68; 5.18 6.06 16.57; 2.80 2.02 16.31; 1.91 4.21 15.78; 1.91 7.91 15.78; 4.43 8.08 6.00; 0.17 6.06 7.18; 4.43 8.08 8.60; 0.19 6.06 9.91; 4.47 8.09 11.23; 0.21 6.06 12.63; 4.50 0.01 13.90; 4.43 4.04 6.00; 0.17 2.02 7.18; 4.43 4.04 8.60; 0.20 2.02 9.92; 4.47 4.03 11.23; 0.23 2.02 12.67; 4.50 4.03 13.90; 1.59 8.08 6.00; 3.01 6.06 7.18; 1.59 8.08 8.60; 3.02 6.06 9.91; 1.63 0.01 11.26; 3.10 6.06 12.63; 1.66 8.05 13.80; 1.59 4.04 6.00; 3.01 2.02 7.18; 1.59 4.04 8.60; 3.02 2.02 9.92; 1.63 4.03 11.26; 3.09 2.02 12.67; 1.66 4.07 13.80"}, "run_times": ["structure search with the learned potential PET-MAD and D3 (118 atoms): 260 s on 16 vCPUs (AMD EPYC).", "r²SCAN+rVV10 relaxation of the stack in our DFT code (118 atoms): 557 s on 16 vCPUs (AMD EPYC).", "r²SCAN+rVV10 gating of the stack with frozen ions in our DFT code (118 atoms): 680 s on 16 vCPUs (AMD EPYC).", "r²SCAN+rVV10 gating of the stack with relaxed ions in our DFT code (118 atoms): 1,437 s on 32 vCPUs (AMD EPYC).", "r²SCAN+rVV10 dielectric response of the bulk crystal in our DFT code (20 atoms): 153 s on 16 vCPUs (AMD EPYC)."]}